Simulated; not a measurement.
{"formula": "La2NiIr4Ga3", "space_group": "P-4m2", "property": "relaxed structure and formation energy", "method": {"name": "r²SCAN", "program": "our DFT code", "known_error": "On magnetic metals in our tests, it missed measured formation enthalpies by 0.08 eV per atom and volumes by 2% on average. Its competing phases and elements may have used any of our builds. Put on one zero, their energies agreed within 0.13 meV per atom in nine of ten, but about one magnetic run in fifty ended in another state."}, "notes": ["A learned potential took the relaxation's first steps, and DFT finished it. No distortion of lower symmetry was looked for, except any that an order of spins or orbitals brings, so the crystal may be unstable against one.", "The values with spin–orbit coupling rest on a further run, with no atom moved and the spins started along c. All the others leave it out. In our tests on six compounds, our DFT code and VASP differed by 0.01 eV per atom on average in the coupling's effect on the formation energy.", "The hull is built from a list of measured and predicted phases of these elements, in the same method. Most of those were relaxed by a learned potential and then loosely by DFT, which in a few left the potential's cell as it was.", "In our tests the cohesive energies of 22 transition metals missed by 0.4 eV per atom on average, and a compound carries its elements' errors in proportion.", "The states at the Fermi level are averaged over about 0.1 eV.", "A label such as Ir1 counts that element's sites, in the structure's order.", "The formation energy is relative to double hcp La, ferromagnetic fcc Ni, fcc Ir and α-Ga.", "Our list of phases has no other structure of this formula, so none was compared.", "r²SCAN can give a metal moments that are too large, or that the real one lacks, and can choose the wrong order."], "caution": "Some of these results are doubtful; see the notes after them.", "structure": {"cell": {"a": 4.245, "c": 10.249}, "sites": [["La", "2g", 0, 0.5, 0.252], ["Ni", "1a", 0, 0, 0], ["Ir", "1c", 0.5, 0.5, 0.5], ["Ir", "1d", 0, 0, 0.5], ["Ir", "2g", 0, 0.5, 0.8701], ["Ga", "1b", 0.5, 0.5, 0], ["Ga", "2g", 0, 0.5, 0.6267]], "relaxed_in": "r²SCAN", "before_relaxation": {"source": "a calculated one from the Alexandria database", "space_group": "P-4m2", "cell": {"a": 4.256, "c": 10.399}, "sites": [["La", "2g", 0, 0.5, 0.2505], ["Ni", "1a", 0, 0, 0], ["Ir", "1c", 0.5, 0.5, 0.5], ["Ir", "1d", 0, 0, 0.5], ["Ir", "2g", 0, 0.5, 0.8673], ["Ga", "1b", 0.5, 0.5, 0], ["Ga", "2g", 0, 0.5, 0.6273]]}}, "values": {"formation_energy_eV_per_atom": -0.676, "energy_above_hull_meV_per_atom": 66, "cohesive_energy_eV_per_atom": 5.63, "band_gap_eV": 0.0, "states_at_fermi_level_per_eV_per_atom": 0.56, "unenhanced_sommerfeld_coefficient_mJ_per_K2_per_mol_of_atoms": 1.31, "density_g_per_cm3": 11.82, "volume_Å3_per_atom": 18.47, "magnetic_order": "ferromagnetic", "kind_of_order_is_decided_in_this_method": false, "net_moment_μB_per_formula_unit": 1.02, "formation_energy_with_spin_orbit_eV_per_atom": -0.664, "band_gap_with_spin_orbit_eV": 0.0, "states_at_fermi_level_with_spin_orbit_per_eV_per_atom": 0.51, "dimensions_of_bonding": 3, "is_polar": false, "nearest_neighbours_Å": {"Ir–Ga": 2.49, "Ni–Ir": 2.51, "La–Ga": 3.25}, "neighbours": {"La": "6 Ga (4 at 3.25 and 2 at 3.34 Å), 8 Ir (4 at 3.25 and 4 at 3.31 Å) and 2 Ni at 3.34 Å", "Ni": "4 Ir at 2.51 Å, 4 Ga at 3.00 Å and 4 La at 3.34 Å [distorted cuboctahedron]", "Ir1 and Ir2": "4 Ga at 2.49 Å, 4 Ir at 3.00 Å and 4 La at 3.31 Å [distorted cuboctahedron]", "Ir3": "3 Ga (1 at 2.49 and 2 at 2.51 Å), 2 Ni at 2.51 Å and 4 La at 3.25 Å", "Ga1": "4 Ir at 2.51 Å, 4 Ni at 3.00 Å and 4 La at 3.34 Å [distorted cuboctahedron]", "Ga2": "5 Ir at 2.49 Å and 4 La at 3.25 Å"}, "shortest_distances_of_other_pairs_Å": {"Ga–Ga": 3.97}, "lowest_mixture_of_other_formulas": [{"formula": "LaIr2Ga2", "space_group": "P4/nmm", "share_of_atoms": 0.667, "formation_energy_eV_per_atom": -0.823, "structure_is_from": "OQMD"}, {"formula": "LaIr2", "space_group": "Fd-3m", "share_of_atoms": 0.2, "formation_energy_eV_per_atom": -0.781, "structure_is_from": "the Materials Project"}, {"formula": "Ni3Ga", "space_group": "Pm-3m", "share_of_atoms": 0.133, "formation_energy_eV_per_atom": -0.278, "structure_is_from": "the Materials Project"}], "energy_above_that_mixture_meV_per_atom": 66}, "notes_on_the_results": {"notes": ["The magnetic order is undecided, since the lowest states are too close to rank with confidence."]}, "run_times": {"relaxation_and_ground_state": ["The learned potential PET-OMat, first guess at the structure, which DFT may not use (10 atoms): 9 s on 4 vCPUs (Intel Xeon).", "Our DFT code, r²SCAN single point, 6 runs (10 atoms): from 17 s (196 k-points, light settings) to 39 s (256 k-points, spin-polarised, light settings) on 4 vCPUs (Intel Xeon), summing to 3.0 min.", "Our DFT code, r²SCAN single point, 7 runs (spin-polarised): from 19 s (10 atoms, 486 k-points) to 76 s (20 atoms, 256 k-points) on 16 vCPUs (AMD EPYC), summing to 4.4 min.", "Our DFT code, r²SCAN relaxation (10 atoms, 196 k-points, spin-polarised, 5 steps): 20 s on 16 vCPUs (AMD EPYC).", "Our DFT code, r²SCAN single point, 2 runs (20 atoms, spin-polarised, light settings): 3.6 min (100 k-points) and 4.7 min (108 k-points) on 16 vCPUs (AMD EPYC).", "Our DFT code, r²SCAN single point with band energies (10 atoms, 512 k-points, bands at 126 k-points, spin-polarised): 33 s on 16 vCPUs (AMD EPYC).", "Our DFT code, r²SCAN single point with density of states (10 atoms, 147 k-points, 1,176-point k-mesh for the density of states, spin-polarised): 19 s on 16 vCPUs (AMD EPYC).", "Our DFT code, r²SCAN+SOC single point with density of states (10 atoms, 147 k-points, 1,176-point k-mesh for the density of states): 61 s on 16 vCPUs (AMD EPYC).", "Together these used 4.2 vCPU-hours."]}}